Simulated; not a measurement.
{"formula": "Mn2PtSe6", "space_group": "C2/m", "property": "dielectric response", "method": {"name": "PBEsol+U (U = 3.9 eV on Mn) perturbation theory, at 0 K", "program": "dft", "known_error": "In our tests of PBEsol on magnetic insulators, nearly all with a U, the electronic permittivity was typically 17% above the measured one (17 crystals, whose mean errors ran from 5 to 40%), and the static one typically 15% off, mostly too high, and at worst by about 43% (19, many measured at room temperature), but no tested crystal was made of layers or chains."}, "notes": ["The values leave out spin–orbit coupling.", "The remaining notes are on the crystal's structure and ground state.", "The ground state's band edges weren't searched for again with spin–orbit coupling, so its gap with that may be too wide. The ground state's two gaps alone don't show whether spin–orbit coupling has inverted the bands.", "r²SCAN+rVV10 can choose the wrong magnetic order, or give one to a crystal that really has none."], "caution": "The crystal's structure or ground state is in some doubt; see the notes after the results.", "values": {"static_permittivity": null, "electronic_permittivity": null, "ionic_permittivity": null, "refractive_index": null, "principal_refractive_indices": null, "birefringence": null, "reflectance_below_the_gap": null, "electronic_polarisability_Å3_per_formula_unit": null, "static_permittivity_tensor": null, "electronic_permittivity_tensor": null, "born_charges_e": null, "infrared_active_frequencies_cm-1": null, "permittivity_that_each_adds": null, "other_optical_frequencies_cm-1": null, "highest_polar_longitudinal_frequency_cm-1": null}, "structure": {"cell": {"a": 15.77, "b": 3.601, "c": 7.211, "beta": 104.14}, "sites": [["Mn", "4i", 0.3316, 0, 0.6649], ["Pt", "2a", 0, 0, 0], ["Se", "4i", 0.1641, 0, 0.0948], ["Se", "4i", 0.1696, 0, 0.5735], ["Se", "4i", 0.4939, 0, 0.7567]], "relaxed_in": "r²SCAN+rVV10", "starting_structure": "a calculated one from the Alexandria database"}, "ground_state": {"method": "r²SCAN+rVV10", "program": "dft", "energy_above_hull_meV_per_atom": 21, "magnetic_order": "antiferromagnetic"}, "notes_on_the_results": {"notes": ["No permittivity is given. In r²SCAN+rVV10 the gap is under 0.3 eV, so the crystal was relaxed again in PBEsol+U, with a U of 3.9 eV on Mn. These results are for that crystal, and the structure that is given is the one from which it began. The new cell is 4.1% larger. Its largest moment is 4.4 μB, against the ground state's 3.2. In PBEsol+U the crystal has no gap, so it screens a steady field completely.", "The remaining notes are on the crystal's structure and ground state.", "Calculated moments can open a gap as narrow as this crystal's in one that is really a metal, as r²SCAN's do in TaSe₂, though a real gap may also be wider."]}, "run_times": {"this_property": ["r²SCAN+U+rVV10 single point, 6 runs (18 atoms, 40 k-points, spin-polarised): 14 to 23 s each on 16 vCPUs (AMD EPYC), summing to 1.9 min.", "r²SCAN+U+rVV10 single point, 6 runs (18 atoms, 15 k-points, spin-polarised, light settings): 19 to 40 s each on 4 vCPUs (AMD EPYC), summing to 3.1 min.", "r²SCAN+U+rVV10 search for the lowest filling of the orbitals, 2 runs (18 atoms, 12 k-points, spin-polarised, light settings): 30 s each on 4 vCPUs (AMD EPYC).", "r²SCAN+U+rVV10 relaxation, 2 runs (18 atoms, spin-polarised): 71 s (96 k-points, 7 steps) and 91 s (225 k-points, 4 steps) on 16 vCPUs (AMD EPYC).", "PBEsol+U single point, 8 runs (18 atoms, spin-polarised): from 13 s (15 k-points, light settings) to 58 s (40 k-points) on 4 vCPUs (AMD EPYC), summing to 4.9 min.", "PBEsol+U single point (18 atoms, 240 k-points, spin-polarised): 50 s on 16 vCPUs (AMD EPYC).", "PBEsol+U search for the lowest filling of the orbitals, 2 runs (18 atoms, spin-polarised, light settings): 14 s (10 k-points) and 15 s (12 k-points) on 4 vCPUs (AMD EPYC).", "PBEsol+U relaxation, 2 runs (18 atoms, spin-polarised): 44 s (108 k-points, 6 steps) and 2.2 min (96 k-points, 20 steps) on 16 vCPUs (AMD EPYC).", "PBEsol+U single point with band energies, 3 runs (18 atoms, 240 k-points, spin-polarised): from 49 s (bands at 19 k-points) to 88 s (bands at 168 k-points) on 16 vCPUs (AMD EPYC), summing to 3.3 min.", "Together these used 3.8 vCPU-hours."]}}